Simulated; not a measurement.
{"formula": "Ti5Si2Sb", "space_group": "I4/mcm", "property": "orbital make-up of the electronic states", "method": {"name": "r²SCAN, with Löwdin's projections of the states", "program": "our DFT code", "known_error": "In our tests on 61 crystals, our DFT code and VASP agreed within 0.05 eV on a centre and 1 point on a share nine times in ten, but another choice of orbitals often changes a share by 10 to 60% of itself, and typically moves a centre by 0.1 eV, or by 0.3 for an early metal's d and 0.7 for a metal's p."}, "notes": ["Our DFT code projects the states on free atoms' orbitals, made orthogonal by Löwdin's method, and our own script averages over energy, so counts and shares are approximate.", "A shell's centre is the mean energy of the middle 80% of its filled states, over all its element's atoms, and its marks are the means around their 10% and 90% points. Its count includes its share of the bonds, so a formally empty shell has one too.", "Energies are from the Fermi level, and states are counted down to −17 eV. A shell may have gaps between its marks, so its centre is a mean and needn't be a level. Weight in a distant band can pull a mark far out, and the centre too.", "Densities of states are of both spins, and are converged to about 5%, except beside narrow peaks and in dips. Those at the Fermi level are averaged over about 0.1 eV, so beside a steep edge they take in its tail.", "The rest of the states lies in shells that aren't named, such as most elements' outer s, or in no orbital, as between the atoms. Most metals' empty p shells aren't projected on, so their neighbours' counts and shares take in part of that weight.", "These states are calculated without spin–orbit coupling, which would split Sb 5p."], "structure": {"cell": {"a": 6.607, "c": 12.061}, "sites": [["Ti", "4c", 0, 0, 0], ["Ti", "16l", 0.1642, 0.6642, 0.1417], ["Si", "8h", 0.3686, 0.8686, 0], ["Sb", "4a", 0, 0, 0.25]], "relaxed_in": "r²SCAN", "starting_structure": "a calculated one from the Alexandria database"}, "values": {"filled_shells": {"Ti 3d": {"electrons_per_atom": 3.0, "centre_eV": -1.35, "lower_mark_eV": -4.5, "upper_mark_eV": -0.2}, "Si 3p": {"electrons_per_atom": 3.1, "centre_eV": -3.13, "lower_mark_eV": -6.1, "upper_mark_eV": -1.5}, "Sb 5s": {"electrons_per_atom": 1.5, "centre_eV": -10.29, "lower_mark_eV": -10.9, "upper_mark_eV": -8.1}, "Sb 5p": {"electrons_per_atom": 3.8, "centre_eV": -3.62, "lower_mark_eV": -5.1, "upper_mark_eV": -2.2}}, "states_at_the_fermi_level_per_eV_per_atom": 0.84, "mean_states_per_eV_per_atom_in_ranges_from_the_fermi_level": {"−1.5 to 0 eV": 0.91, "−0.3 to 0 eV": 1.17, "0 to 0.3 eV": 0.7, "0 to 1.5 eV": 0.58}, "shares_at_the_fermi_level_percent": {"Ti 3d": 89, "Si 3p": 2, "Sb 5p": 1, "the rest": 8}, "states_at_the_fermi_level_per_eV_per_atom_of_its_element": {"Ti 3d": 1.19, "Si 3p": 0.083, "Sb 5s": 0.012, "Sb 5p": 0.056}}, "ground_state": {"method": "r²SCAN", "program": "our DFT code", "energy_above_hull_meV_per_atom": 6, "magnetic_order": "none"}, "notes_on_the_results": {"notes": ["Within 1.5 eV of the Fermi level the density of states, per eV and atom and averaged over about 0.1 eV, is highest (1.87) at −0.45 eV. It stays above half of that from −0.62 to −0.08 eV. Within 1.5 eV of the Fermi level it is lowest (0.092) at the lower end of that range."]}, "run_times": {"this_property": ["Our DFT code, r²SCAN single point with density of states (16 atoms, 6×6×6 k-mesh, 12×12×12 k-mesh for the density of states): 28 s on 16 vCPUs (AMD EPYC)."]}}